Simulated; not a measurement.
{"formula": "Ba4AmIr3O12", "space_group": "C2/m", "property": "refractive index and optical absorption", "method": {"name": "r²SCAN by independent particles, moved to HSE06's gap, without excitons, local fields, phonons or spin–orbit coupling", "program": "dft"}, "notes": ["The remaining notes are on the crystal's structure and ground state.", "Nearly all the compounds of Am from which the hull is built are copies of like elements' compounds, so a missing competing phase is likelier than usual.", "A partly filled 5f shell has several states in r²SCAN, and a calculation can end in one that is up to 0.1 eV per atom above the lowest, with another gap and another ranking of the magnetic orders. In our tests against measurement, r²SCAN bound trivalent americium too weakly, by about 0.8 eV for each Am atom, and tetravalent by 0.4. So it can make americium divalent where it really isn't.", "The ground state's moments on americium are the spins alone, without the orbital moments that spin–orbit coupling brings. In trivalent americium, the usual kind, the orbital moment cancels the spin, so americium may really have no moment.", "r²SCAN puts the filled 5f levels of americium too high and the empty ones too low, so the real gap may be much wider than r²SCAN's, as it was by 1.5 to 2 eV in our tests of three dioxides.", "The magnetic orders were compared without spin–orbit coupling, which is strong on Ir, and can change which is lowest.", "r²SCAN can choose the wrong magnetic order, or give one to a crystal that really has none."], "caution": "Some of these results are doubtful; see the notes after them.", "structure": {"cell": {"a": 10.289, "b": 5.865, "c": 10.46, "beta": 111.28}, "sites": [["Ba", "4i", 0.1312, 0, 0.3939], ["Ba", "4i", 0.277, 0, 0.8502], ["Am", "2a", 0, 0, 0], ["Ir", "2d", 0, 0.5, 0.5], ["Ir", "4i", 0.4242, 0, 0.2414], ["O", "4i", 0.232, 0, 0.1029], ["O", "4i", 0.3763, 0, 0.6133], ["O", "8j", 0.0181, 0.2607, 0.8582], ["O", "8j", 0.1219, 0.2675, 0.6347]], "relaxed_in": "r²SCAN", "starting_structure": "a guess, made by putting other elements into another crystal's structure, with its cell estimated from like compounds, by learned potentials and a fit to DFT's volumes"}, "values": {"refractive_index_at_589_nm": null, "onset_of_direct_absorption_at_1_per_μm_eV": null}, "ground_state": {"method": "r²SCAN", "program": "dft", "energy_above_hull_meV_per_atom": 0, "magnetic_order": "antiferromagnetic", "kind_of_order_is_decided_in_this_method": false}, "notes_on_the_results": {"notes": ["The unshifted direct gap is under 0.15 eV. The dipoles grow as one over that gap, and a shift doesn't shrink them, so the absorption near the edge can be far too high. So none of the figures in these notes is given as a value.", "Optical spectrum by independent particles, in the DFT code with r²SCAN, without excitons, local fields, phonons or spin–orbit coupling. Every transition is moved up by 0.24 eV, which makes the least direct gap 0.35 eV, as in HSE06. The band gap in HSE06 is 0.12 eV, and without phonons nothing is absorbed between the two.", "The transition across r²SCAN's least direct gap is forbidden or nearly so: its Kane energy 2|p|²/m is under 0.01 eV. No transition at that point up to 3.0 eV higher has a mean Kane energy of 1 eV. But absorption is strong just above that gap, from transitions at other k-points, so this one doesn't describe the edge, which is given no Kane energy.", "Averaged over polarisations, absorption reaches 1 per μm (10⁴ cm⁻¹) at 0.36 eV, which is 0.24 eV above the band gap of 0.12 eV, and 10 per μm at 0.41 eV. At 589 nm (2.10 eV) it is 17 per μm.", "The polarisations' onsets lie close together: their spread, from where one reaches 1 per μm to where all do, is 0.01 eV.", "Up to 7 eV, the mean ε₂, smoothed by 0.1 eV, has peaks of 18 at 0.6 eV, 9.6 at 1.5 eV, 3.0 at 3.7 eV and 7.1 at 6.0 eV.", "With the ions held, the mean permittivity is 19.79 in the static limit, for a long-wave index of 4.45 and a birefringence of 1.716. At 589 nm the mean refractive index is 1.24 (0.92 nearly perpendicular to the ab plane, 1.91 along b and 2.05 at 7° from a), with a birefringence of 1.128. That photon's energy lies above the direct gap, so the index there is the real part of a complex one, and can change fast with the wavelength. The mean index rises by 0.2329 from 656 to 486 nm, for an Abbe number of 1.0, which doesn't count, since the crystal absorbs at or near those wavelengths.", "Sunlight (AM1.5G) offers 69.0 mA/cm² above the band gap of 0.12 eV, of which a film 500 nm thick on a mirror, with no reflection at its front, absorbs 67.2 by direct transitions. With only the radiative loss of a perfect absorber with that gap, the film's efficiency would be 0.3%.", "The shift exceeds the gap that it corrects, so the strength of the absorption near the edge is uncertain. In a magnet one shift for all transitions is crude, and those within an ion's own shell, which colour many such crystals, are missing. With Am, spin–orbit coupling could lower the edge by anything from almost nothing to about 1.2 eV, and no value from this spectrum is corrected for that. If p, d or f levels of Am and Ir form a band edge, spin–orbit coupling mixes them, which can brighten a weak or forbidden transition, though not one that parity forbids. r²SCAN misplaces the f levels of Am, so the transitions from or to them are unreliable.", "HSE06 can hold up moments and open a false gap in a compound of a 4d or 5d metal that is really a metal, as many ruthenates and molybdates are."], "on_the_method": {"known_error": "Our tests don't cover a spectrum that fails its checks."}}, "run_times": {"this_property": ["HSE06 single point with band energies, 3 runs (40 atoms, 12 k-points, bands at 8 k-points, spin-polarised): 19 to 35 min each on 32 vCPUs (Intel Xeon), summing to 81 min.", "PBEsol+U single point, 6 runs (40 atoms, 9 k-points, spin-polarised): 74 s to 14 min each on 4 vCPUs (Intel Xeon), summing to 22 min.", "PBEsol+U search for the lowest filling of the orbitals (40 atoms, 9 k-points, spin-polarised, light settings): 16 min on 4 vCPUs (Intel Xeon).", "r²SCAN single point with independent-particle optics, 2 runs (40 atoms, 200 k-points, spin-polarised): 8.8 min (1 k-point for the optics, 140 empty bands) and 4.9 h (218 empty bands, k·p interpolation between the k-points) on 16 vCPUs (Intel Xeon).", "Together these used 127 vCPU-hours."]}}